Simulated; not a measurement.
{"subject": "A step of wet etching: the Ge–Ge bond of Ge(OH)₂–Ge on an edge of a ten-atom cage cut from germanium and capped with H, as on a (100) face, attacked in water by HF, with 3 further water molecules", "context": "The cluster is a free molecule that stands for one site of germanium, with no lattice to hold it. The etchant is met in dilute HF. Clusters and etchants are crossed systematically, so this needn't be a workable etch, and one step's rate isn't a film's etch rate.", "cluster_smiles": "[OH][Ge:1]1([OH])[GeH]2[GeH2][GeH]3[GeH2][GeH]([GeH2]2)[GeH2][GeH:2]1[GeH2]3", "etchant_smiles": "[FH:3]", "numbered_atoms": "1 is the centre, 2 leaves it, and 3 or an atom like it attacks. Protons on N, O, S and halogens are free to move, so the names are of the starting forms.", "total_charge": 0, "method": {"search": "A learned potential (OrbMol-v2), with a correction for the solvent that we fitted to DFT, searched at random for the complexes, intermediates and saddles, with protons passing directly or by way of the other molecules. It kept only paths on which the named etchant breaks the named bond, though a water may bind the centre too, and which leave the cluster's other bonds whole. So an attack by another of the molecules, on another bond or on a capping group may be faster. Most of that search ran on a quicker network that we taught to copy the potential, which then refined the lowest. All structures are closed shells, so no path by way of radicals, or of the solid's own electrons and holes, was searched.", "structures_and_vibrations": "B3LYP-D4 in PySCF, in a C-PCM continuum of water with SMD's radii (but at least 2 Å for metals), then converged the lowest candidates, followed each saddle downhill to both its ends by relaxations in short steps, and gave the vibrations, by differences of its forces. Its basis is def2-SVP on H to F, and def2-TZVP on heavier atoms without the main groups' f functions, with diffuse functions on N, chalcogens and halogens. Every structure, vibration and energy here is from DFT or beyond. ", "energies": "Final energies are single points by PySCF, in the def2-TZVPD basis with density fitting, in SMD's continuum of water at 25 °C, with SMD18's radii for Br and I and at least 2 Å for each metal. Elements past Kr have def2's scalar-relativistic core potentials, and there is no other relativity, no spin–orbit coupling and no counterpoise correction. The second continuum is C-PCM, with 1.2 times the van der Waals radii (1.32 Å for H, and at least 2.4 Å for metals) and no surface tensions. The values in a vacuum are on the same structures. There most ions with two or more negative charges don't bind their last electrons, which only the basis holds in.", "charges_and_bond_orders": "Charges, Wiberg's bond orders (both in intrinsic atomic orbitals) and frontier levels are ωB97M-V's in SMD. Atoms are numbered by their lines in that point's own structure, and angles are in degrees.", "free_energies": "A free energy adds to each method's energy the zero-point and thermal terms of a rigid rotor and harmonic oscillator, with Grimme's free-rotor entropy for soft modes, at 1 mol/L. Each state is the lowest arrangement that was found for it, with no symmetry number or entropy of conformers, so values are for one bond. Changes of conformer and of hydrogen bonds, the moves of protons away from an intermediate's centre or within the reactants' and products' complexes, and a metal's uptake of water are all taken to be fast.", "barriers_and_rates": "The barrier is the largest rise in free energy along the path, from the separate reactants, their complex, or any intermediate that is reached before that rise's top. B3LYP-D4, with estimated thermal terms, judges which minima off the path are so reached. But where such a minimum seemed deep enough to raise the barrier, and its way in lay within about 30 kJ/mol of that top, ωB97M-V at 25 °C settles it for all methods. Every method's barrier is along the path that is lowest by ωB97M-V, which needn't be its own lowest. Rates are Eyring's, with no tunnelling or recrossing. The continuum is that of pure water at 25 °C at every temperature, which is a rough stand-in for a hot or concentrated bath, and its own entropy is counted in the energy. Bringing molecules together costs a gas's entropy here, so a barrier from the separate reactants probably grows too fast with temperature, by roughly 15 kJ/mol in 100 K, and these rates give no reliable activation energy."}, "known_errors": "These calculations missed their check against measurements, in every method. On 31 measured rates of molecules in water, ωB97M-V's barriers are 13 kJ/mol (17%) off on average, which is over a hundredfold in rate. It orders 49 of 53 clearly different pairs of molecules' rates rightly, but its differences are about as far off as the measured ones are large. Against 19 etch rates of Si, Ge and their compounds, each taken as one site's barrier, it's 27 kJ/mol (30%) off, and orders only 16 of 21 clear pairs rightly, so it doesn't predict selectivities. Its 22 activation energies are 30 kJ/mol (51%) too low on average. No molecule tested an oxidation, fluoride's attack on Si, or any bond of Si or Ge but Si–O, and nothing tested HfO₂, ZrO₂, a low-k film or any III–V compound but AlN. For bonds of Ge, ωB97M-V rightly makes SiGe slower than Si in TMAH, but with a barrier 40 kJ/mol (46%) too high. That of Ge in H₂O₂ is 57 (83%) too high, which wrongly makes it slower than Si there, though it really etches far faster. In our own tests, three new searches in place of the one, with an earlier and less thorough way of following them up, moved 102 barriers by 4 kJ/mol (6%) on average, 13 of them by over 10, and by at most 26. Converging and vibrating the structures again in a triple-zeta basis on every atom moved 21 smaller cases' barriers by 1.2 kJ/mol (1.4%) on average, and by at most 4. The forces leave out the grid's response. Adding it, on a finer grid, moved 34 structures' free energies by 0.3 kJ/mol on average (0.4% of a typical barrier), and by at most 3.", "separate_reactants": {"about": "The zero of every level is the cluster alone at 1 mol/L, and the etchant together with its waters at 1 mol/L, each in the continuum.", "cluster": {"centre": "Ge2", "centre's_charge": 0.94, "centre's_neighbours": [{"atoms": "Ge2–Ge11", "group": "GeH(Ge)(Ge), which leaves", "length_ang": 2.446, "bond_order": 0.92, "charge": -0.0}, {"atoms": "Ge2–O1", "group": "OH", "length_ang": 1.838, "bond_order": 0.74, "charge": -0.89, "hydrogen_bonds_accepted": 0, "angle_from_the_leaving_atom": 111}, {"atoms": "Ge2–O3", "group": "OH", "length_ang": 1.838, "bond_order": 0.74, "charge": -0.89, "hydrogen_bonds_accepted": 0, "angle_from_the_leaving_atom": 111}, {"atoms": "Ge2–Ge4", "group": "GeH(Ge)(Ge)", "length_ang": 2.438, "bond_order": 0.95, "charge": 0.03, "angle_from_the_leaving_atom": 116}], "highest_filled_eV": -8.68, "lowest_empty_eV": 0.854}, "etchant_with_its_waters": {"molecules": "HF + 3 H₂O", "highest_filled_eV": -11.694}}, "mechanism": "associative: the centre takes a new group, and the bond breaks afterwards", "lowest_path_found": [{"point": "the reactants' complex", "molecules": "Ge₁₀H₁₆O₂ + HF + 3 H₂O", "free_energy_at_25_C_kJ_per_mol": {"ωB97M-V": 10.6, "PBE0-D3(BJ)": 6.3, "r²SCAN-D4": 6.2, "LC-ωPBE-D3(BJ)": 9.6, "ωB97M-V in C-PCM": 13.9}, "energy_without_thermal_terms_by_ωB97M-V_kJ_per_mol": -46.9, "centre": "Ge2", "centre's_charge": 0.89, "centre's_neighbours": [{"atoms": "Ge2–Ge11", "group": "GeH(Ge)(Ge), which leaves", "length_ang": 2.441, "bond_order": 0.94, "charge": 0.03}, {"atoms": "Ge2–O1", "group": "OH", "length_ang": 1.872, "bond_order": 0.66, "charge": -0.78, "hydrogen_bonds_accepted": 1, "angle_from_the_leaving_atom": 104}, {"atoms": "Ge2–O3", "group": "OH", "length_ang": 1.83, "bond_order": 0.76, "charge": -0.84, "hydrogen_bonds_accepted": 1, "angle_from_the_leaving_atom": 114}, {"atoms": "Ge2–Ge4", "group": "GeH(Ge)(Ge)", "length_ang": 2.439, "bond_order": 0.95, "charge": 0.03, "angle_from_the_leaving_atom": 118}]}, {"point": "saddle 1", "what": "Between the two ends of its descents, Ge2–F13 forms, H33 moves from F13 to O15 and H37 moves from O15 to O14.", "unstable_mode_per_cm": "643i", "that_mode_mostly_changes": ["O14–H37", "O15–H37"], "free_energy_at_25_C_kJ_per_mol": {"ωB97M-V": 68.3, "PBE0-D3(BJ)": 69.5, "r²SCAN-D4": 55.4, "LC-ωPBE-D3(BJ)": 71.2, "ωB97M-V in C-PCM": 73.5}, "energy_without_thermal_terms_by_ωB97M-V_kJ_per_mol": 3.3, "centre": "Ge2", "centre's_charge": 0.95, "centre's_neighbours": [{"atoms": "Ge2–Ge11", "group": "GeH(Ge)(Ge), which leaves", "length_ang": 2.462, "bond_order": 0.91, "charge": 0.02}, {"atoms": "Ge2–O1", "group": "OH", "length_ang": 1.863, "bond_order": 0.68, "charge": -0.82, "hydrogen_bonds_accepted": 1, "angle_from_the_leaving_atom": 128}, {"atoms": "Ge2–O3", "group": "OH", "length_ang": 1.936, "bond_order": 0.56, "charge": -0.89, "hydrogen_bonds_accepted": 1, "angle_from_the_leaving_atom": 98}, {"atoms": "Ge2–Ge4", "group": "GeH(Ge)(Ge)", "length_ang": 2.445, "bond_order": 0.92, "charge": 0.03, "angle_from_the_leaving_atom": 115}, {"atoms": "Ge2–F13", "group": "F", "length_ang": 2.203, "bond_order": 0.25, "charge": -0.65, "hydrogen_bonds_accepted": 1, "angle_from_the_leaving_atom": 84}], "other_changing_bonds": [{"atoms": "F13–H33", "length_ang": 1.424, "bond_order": 0.21}, {"atoms": "O14–H37", "length_ang": 1.244, "bond_order": 0.39}, {"atoms": "O15–H33", "length_ang": 1.043, "bond_order": 0.63}, {"atoms": "O15–H37", "length_ang": 1.182, "bond_order": 0.45}]}, {"point": "intermediate 1", "what": "an adduct", "molecules": "Ge₁₀H₁₆O₂F⁻ + H₃O⁺ + 2 H₂O", "free_energy_at_25_C_kJ_per_mol": {"ωB97M-V": 67.6, "PBE0-D3(BJ)": 70.2, "r²SCAN-D4": 56.8, "LC-ωPBE-D3(BJ)": 72.2, "ωB97M-V in C-PCM": 74.2}, "energy_without_thermal_terms_by_ωB97M-V_kJ_per_mol": -6.6, "centre": "Ge2", "centre's_charge": 0.96, "centre's_neighbours": [{"atoms": "Ge2–Ge11", "group": "GeH(Ge)(Ge), which leaves", "length_ang": 2.462, "bond_order": 0.91, "charge": 0.01}, {"atoms": "Ge2–O1", "group": "OH", "length_ang": 1.887, "bond_order": 0.64, "charge": -0.79, "hydrogen_bonds_accepted": 1, "angle_from_the_leaving_atom": 128}, {"atoms": "Ge2–O3", "group": "OH", "length_ang": 1.972, "bond_order": 0.52, "charge": -0.89, "hydrogen_bonds_accepted": 1, "angle_from_the_leaving_atom": 96}, {"atoms": "Ge2–Ge4", "group": "GeH(Ge)(Ge)", "length_ang": 2.443, "bond_order": 0.93, "charge": 0.03, "angle_from_the_leaving_atom": 115}, {"atoms": "Ge2–F13", "group": "F", "length_ang": 2.053, "bond_order": 0.33, "charge": -0.66, "hydrogen_bonds_accepted": 1, "angle_from_the_leaving_atom": 87}]}, {"point": "saddle 2", "what": "Between the two ends of its descents, Ge2–Ge11 breaks.", "unstable_mode_per_cm": "51i", "that_mode_mostly_changes": ["Ge2–Ge11"], "free_energy_at_25_C_kJ_per_mol": {"ωB97M-V": 117.0, "PBE0-D3(BJ)": 116.9, "r²SCAN-D4": 109.7, "LC-ωPBE-D3(BJ)": 142.3, "ωB97M-V in C-PCM": 126.3}, "energy_without_thermal_terms_by_ωB97M-V_kJ_per_mol": 55.6, "centre": "Ge2", "centre's_charge": 1.34, "centre's_neighbours": [{"atoms": "Ge2–Ge11", "group": "GeH(Ge)(Ge), which leaves", "length_ang": 3.573, "bond_order": 0.1, "charge": -0.39}, {"atoms": "Ge2–O1", "group": "OH", "length_ang": 1.8, "bond_order": 0.78, "charge": -0.86, "hydrogen_bonds_accepted": 0, "angle_from_the_leaving_atom": 87}, {"atoms": "Ge2–O3", "group": "OH", "length_ang": 1.825, "bond_order": 0.7, "charge": -0.8, "hydrogen_bonds_accepted": 1, "angle_from_the_leaving_atom": 68}, {"atoms": "Ge2–Ge4", "group": "GeH(Ge)(Ge)", "length_ang": 2.454, "bond_order": 0.9, "charge": 0.02, "angle_from_the_leaving_atom": 88}, {"atoms": "Ge2–F13", "group": "F", "length_ang": 1.832, "bond_order": 0.54, "charge": -0.59, "hydrogen_bonds_accepted": 1, "angle_from_the_leaving_atom": 161}], "other_imaginary_modes_counted_as_real_per_cm": ["7i"]}, {"point": "intermediate 2", "what": "an intermediate with the bond broken and a new group on the centre", "molecules": "Ge₁₀H₁₆O₂F⁻ + H₃O⁺ + 2 H₂O", "free_energy_at_25_C_kJ_per_mol": {"ωB97M-V": 116.0, "PBE0-D3(BJ)": 112.9, "r²SCAN-D4": 105.0, "LC-ωPBE-D3(BJ)": 140.9, "ωB97M-V in C-PCM": 119.3}, "energy_without_thermal_terms_by_ωB97M-V_kJ_per_mol": 53.1, "centre": "Ge2", "centre's_charge": 1.39, "centre's_neighbours": [{"atoms": "Ge2–Ge11", "group": "GeH(Ge)(Ge), which leaves", "length_ang": 4.237, "bond_order": 0, "charge": -0.37}, {"atoms": "Ge2–O1", "group": "OH", "length_ang": 1.813, "bond_order": 0.74, "charge": -0.83, "hydrogen_bonds_accepted": 1, "angle_from_the_leaving_atom": 144}, {"atoms": "Ge2–O3", "group": "OH", "length_ang": 1.804, "bond_order": 0.74, "charge": -0.81, "hydrogen_bonds_accepted": 1, "angle_from_the_leaving_atom": 47}, {"atoms": "Ge2–Ge4", "group": "GeH(Ge)(Ge)", "length_ang": 2.447, "bond_order": 0.9, "charge": 0.01, "angle_from_the_leaving_atom": 85}, {"atoms": "Ge2–F13", "group": "F", "length_ang": 1.802, "bond_order": 0.59, "charge": -0.6, "hydrogen_bonds_accepted": 0, "angle_from_the_leaving_atom": 92}]}, {"point": "saddle 3", "what": "Between the two ends of its descents, H17 moves from O14 to O1.", "unstable_mode_per_cm": "605i", "that_mode_mostly_changes": ["O1–H17", "O14–H17"], "free_energy_at_25_C_kJ_per_mol": {"ωB97M-V": 119.9, "PBE0-D3(BJ)": 116.0, "r²SCAN-D4": 105.2, "LC-ωPBE-D3(BJ)": 143.2, "ωB97M-V in C-PCM": 123.9}, "energy_without_thermal_terms_by_ωB97M-V_kJ_per_mol": 66.8, "note": "By ωB97M-V, with the thermal terms, it lies under a neighbouring minimum, and so is no barrier from that side.", "centre": "Ge2", "centre's_charge": 1.38, "centre's_neighbours": [{"atoms": "Ge2–Ge11", "group": "GeH(Ge)(Ge), which leaves", "length_ang": 4.229, "bond_order": 0, "charge": -0.4}, {"atoms": "Ge2–O1", "group": "OH", "length_ang": 1.856, "bond_order": 0.64, "charge": -0.75, "hydrogen_bonds_accepted": 1, "angle_from_the_leaving_atom": 96}, {"atoms": "Ge2–O3", "group": "OH", "length_ang": 1.799, "bond_order": 0.76, "charge": -0.83, "hydrogen_bonds_accepted": 1, "angle_from_the_leaving_atom": 50}, {"atoms": "Ge2–Ge4", "group": "GeH(Ge)(Ge)", "length_ang": 2.451, "bond_order": 0.91, "charge": 0.04, "angle_from_the_leaving_atom": 86}, {"atoms": "Ge2–F13", "group": "F", "length_ang": 1.786, "bond_order": 0.63, "charge": -0.58, "hydrogen_bonds_accepted": 0, "angle_from_the_leaving_atom": 148}], "other_changing_bonds": [{"atoms": "O1–H17", "length_ang": 1.218, "bond_order": 0.41}, {"atoms": "O14–H17", "length_ang": 1.201, "bond_order": 0.42}]}, {"point": "intermediate 3", "what": "an intermediate with the bond broken and a new group on the centre", "molecules": "Ge₁₀H₁₇O₂F + 3 H₂O", "free_energy_at_25_C_kJ_per_mol": {"ωB97M-V": 122.1, "PBE0-D3(BJ)": 120.9, "r²SCAN-D4": 112.2, "LC-ωPBE-D3(BJ)": 148.0, "ωB97M-V in C-PCM": 127.9}, "energy_without_thermal_terms_by_ωB97M-V_kJ_per_mol": 64.0, "centre": "Ge2", "centre's_charge": 1.38, "centre's_neighbours": [{"atoms": "Ge2–Ge11", "group": "GeH(Ge)(Ge), which leaves", "length_ang": 4.225, "bond_order": 0, "charge": -0.4}, {"atoms": "Ge2–O1", "group": "OH₂", "length_ang": 1.896, "bond_order": 0.58, "charge": -0.7, "hydrogen_bonds_accepted": 0, "angle_from_the_leaving_atom": 95}, {"atoms": "Ge2–O3", "group": "OH", "length_ang": 1.791, "bond_order": 0.78, "charge": -0.83, "hydrogen_bonds_accepted": 1, "angle_from_the_leaving_atom": 50}, {"atoms": "Ge2–Ge4", "group": "GeH(Ge)(Ge)", "length_ang": 2.455, "bond_order": 0.9, "charge": 0.05, "angle_from_the_leaving_atom": 86}, {"atoms": "Ge2–F13", "group": "F", "length_ang": 1.782, "bond_order": 0.64, "charge": -0.58, "hydrogen_bonds_accepted": 0, "angle_from_the_leaving_atom": 149}]}, {"point": "saddle 4", "what": "Between the two ends of its descents, H39 moves from O1 to Ge11.", "unstable_mode_per_cm": "758i", "that_mode_mostly_changes": ["O1–H39", "Ge11–H39"], "free_energy_at_25_C_kJ_per_mol": {"ωB97M-V": 120.6, "PBE0-D3(BJ)": 117.5, "r²SCAN-D4": 105.9, "LC-ωPBE-D3(BJ)": 137.7, "ωB97M-V in C-PCM": 117.5}, "energy_without_thermal_terms_by_ωB97M-V_kJ_per_mol": 74.5, "note": "By ωB97M-V, with the thermal terms, it lies under a neighbouring minimum, and so is no barrier from that side.", "centre": "Ge2", "centre's_charge": 1.39, "centre's_neighbours": [{"atoms": "Ge2–Ge11", "group": "GeH(Ge)(Ge), which leaves", "length_ang": 4.249, "bond_order": 0, "charge": -0.25}, {"atoms": "Ge2–O1", "group": "OH₂", "length_ang": 1.836, "bond_order": 0.67, "charge": -0.73, "hydrogen_bonds_accepted": 0, "angle_from_the_leaving_atom": 41}, {"atoms": "Ge2–O3", "group": "OH", "length_ang": 1.806, "bond_order": 0.75, "charge": -0.83, "hydrogen_bonds_accepted": 1, "angle_from_the_leaving_atom": 98}, {"atoms": "Ge2–Ge4", "group": "GeH(Ge)(Ge)", "length_ang": 2.45, "bond_order": 0.91, "charge": 0.04, "angle_from_the_leaving_atom": 84}, {"atoms": "Ge2–F13", "group": "F", "length_ang": 1.795, "bond_order": 0.61, "charge": -0.59, "hydrogen_bonds_accepted": 0, "angle_from_the_leaving_atom": 138}], "other_changing_bonds": [{"atoms": "O1–H39", "length_ang": 1.185, "bond_order": 0.44}, {"atoms": "Ge11–H39", "length_ang": 1.913, "bond_order": 0.46}]}, {"point": "the products' complex", "molecules": "Ge₁₀H₁₇O₂F + 3 H₂O", "free_energy_at_25_C_kJ_per_mol": {"ωB97M-V": 6.3, "PBE0-D3(BJ)": 21.3, "r²SCAN-D4": 8.8, "LC-ωPBE-D3(BJ)": 12.8, "ωB97M-V in C-PCM": 26.8}, "energy_without_thermal_terms_by_ωB97M-V_kJ_per_mol": -49.0, "centre": "Ge2", "centre's_charge": 1.38, "centre's_neighbours": [{"atoms": "Ge2–Ge11", "group": "GeH₂(Ge)(Ge), which leaves", "length_ang": 4.171, "bond_order": 0, "charge": 0.15}, {"atoms": "Ge2–O1", "group": "OH", "length_ang": 1.795, "bond_order": 0.77, "charge": -0.85, "hydrogen_bonds_accepted": 1}, {"atoms": "Ge2–O3", "group": "OH", "length_ang": 1.805, "bond_order": 0.75, "charge": -0.87, "hydrogen_bonds_accepted": 0}, {"atoms": "Ge2–Ge4", "group": "GeH(Ge)(Ge)", "length_ang": 2.452, "bond_order": 0.9, "charge": 0.01}, {"atoms": "Ge2–F13", "group": "F", "length_ang": 1.801, "bond_order": 0.59, "charge": -0.6, "hydrogen_bonds_accepted": 0}]}], "barrier": {"at_25_C_kJ_per_mol": {"ωB97M-V": 122.1, "PBE0-D3(BJ)": 120.9, "r²SCAN-D4": 112.2, "LC-ωPBE-D3(BJ)": 148.0, "ωB97M-V in C-PCM": 127.9}, "range_over_the_methods_kJ_per_mol": 35.8, "that_range_as_percent_of_ωB97M-V's_barrier": 29, "by_ωB97M-V_it_runs": "from the separate reactants to intermediate 3", "its_parts_by_ωB97M-V_kJ_per_mol": {"energy_in_a_vacuum": 49.2, "the_continuum": 14.7, "zero_point_energy": 5.5, "thermal_enthalpy": 0.5, "minus_T_times_entropy": 52.0}, "the_same_rise_by_the_structures'_B3LYP-D4_kJ_per_mol": 128.7}, "rates": [{"celsius": 25, "barrier_by_ωB97M-V_kJ_per_mol": 122.1, "log10_of_the_rate_per_second_with_1_mol_per_L_of_etchant": {"ωB97M-V": -8.6, "PBE0-D3(BJ)": -8.4, "r²SCAN-D4": -6.9, "LC-ωPBE-D3(BJ)": -13.1, "ωB97M-V in C-PCM": -9.6}, "log10_of_the_dilute_rate_constant_from_the_separate_reactants_by_ωB97M-V_L_per_mol_s": -8.6}, {"celsius": 80, "barrier_by_ωB97M-V_kJ_per_mol": 132.6, "log10_of_the_rate_per_second_with_1_mol_per_L_of_etchant": {"ωB97M-V": -6.7, "PBE0-D3(BJ)": -6.6, "r²SCAN-D4": -5.3, "LC-ωPBE-D3(BJ)": -10.6, "ωB97M-V in C-PCM": -7.6}}], "net_reaction": {"about": "That bond's reaction with the neutral reagent, between separate molecules in the continuum with no explicit water, each at 1 mol/L but for water, which is pure. Against eight measured equilibria, ωB97M-V's net reactions are 28 kJ/mol (109%) too favourable for the four in which HF replaces a borate's OH, and 6 (47%) off on average for the rest. Against the NBS tables (Wagman et al., J. Phys. Chem. Ref. Data 11, Suppl. 2, 1982), ωB97M-V in SMD hydrates a lone HF 14 kJ/mol (43%) too weakly, and a water 4 kJ/mol (16%) too strongly, which by itself makes the side with HF too high.", "smiles": "F + [OH][Ge]1([OH])[GeH]2[GeH2][GeH]3[GeH2][GeH]([GeH2]2)[GeH2][GeH]1[GeH2]3 >> [OH][Ge]([OH])([F])[GeH]1[GeH2][GeH]2[GeH2][GeH2][GeH2][GeH]([GeH2]2)[GeH2]1", "free_energy_at_25_C_kJ_per_mol": {"ωB97M-V": -12.5, "PBE0-D3(BJ)": -0.1, "r²SCAN-D4": -14.6, "LC-ωPBE-D3(BJ)": -5.5, "ωB97M-V in C-PCM": -2.7}, "energy_without_thermal_terms_by_ωB97M-V_kJ_per_mol": -46.9}, "other_saddles_or_held_points": {"about": "These are the structures' own B3LYP-D4 energies, with no thermal terms, above the reactants' complex. None is on the paths above.", "list": [{"between": ["the reactants' complex", "an adduct"], "is_a_saddle": true, "energy_kJ_per_mol": 50.8, "changing_bonds_ang": ["Ge–F 2.83"]}, {"between": ["the reactants' complex", "intermediate 2"], "is_a_saddle": true, "energy_kJ_per_mol": 130.6, "changing_bonds_ang": ["Ge–Ge 3.62", "Ge–F 1.84"]}, {"between": ["intermediate 3", "a side reaction's product"], "is_a_saddle": true, "energy_kJ_per_mol": 134.2, "changing_bonds_ang": ["Ge–Ge 3.78"]}, {"between": ["intermediate 2", "an adduct"], "is_a_saddle": true, "energy_kJ_per_mol": 137.7, "changing_bonds_ang": ["Ge–Ge 3.79", "O–H 1.41", "O–H 1.07"]}, {"between": ["intermediate 2", "a side reaction's product"], "is_a_saddle": true, "energy_kJ_per_mol": 139.2, "changing_bonds_ang": ["Ge–Ge 3.58", "O–H 1.37", "O–H 1.08"]}]}, "starts_in_the_search": 9043, "series": ["M(OH)₂–M′ in a ten-atom cage, as on a (100) face, in which what changes is the elements", "Ge(OH)₂–Ge on an edge of a ten-atom cage cut from germanium and capped with H, as on a (100) face with each etchant"], "structures_ang": {"the separate cluster": ["O 0.744 -0.581 3.675", "Ge 0.853 0.469 2.171", "O 1.845 1.927 2.690", "Ge 2.193 -0.751 0.541", "Ge 2.429 0.721 -1.391", "Ge 0.223 1.347 -2.233", "Ge -1.005 -0.670 -2.850", "Ge -1.283 -2.104 -0.893", "Ge 0.916 -2.745 -0.048", "Ge -2.550 -0.899 0.813", "Ge -1.373 1.151 1.421", "Ge -1.037 2.571 -0.536", "H 0.051 -0.264 4.275", "H 1.291 2.597 3.122", "H 3.566 -1.108 1.164", "H 3.226 -0.008 -2.500", "H 3.242 1.978 -0.998", "H 0.399 2.252 -3.482", "H -0.246 -1.434 -3.964", "H -2.391 -0.291 -3.429", "H -2.064 -3.385 -1.290", "H 0.780 -3.665 1.190", "H 1.682 -3.548 -1.129", "H -2.745 -1.781 2.070", "H -3.961 -0.553 0.277", "H -2.090 1.910 2.567", "H -0.287 3.861 -0.125", "H -2.409 3.004 -1.109"], "the reactants' complex": ["O 0.454 0.732 2.266", "Ge 0.825 0.321 0.477", "O 2.566 0.852 0.287", "Ge -0.614 1.720 -0.911", "Ge -0.362 0.950 -3.212", "Ge -0.850 -1.439 -3.345", "Ge -3.116 -1.846 -2.533", "Ge -3.313 -1.136 -0.205", "Ge -2.855 1.260 -0.057", "Ge -1.764 -2.453 1.149", "Ge 0.516 -2.097 0.348", "Ge 0.741 -2.715 -2.001", "F 1.908 -0.266 3.857", "O 3.896 -0.829 2.046", "O 2.708 3.495 0.920", "O 0.444 3.413 2.447", "H 0.402 1.720 2.399", "H 3.143 0.277 0.850", "H -0.209 3.203 -0.736", "H -1.332 1.742 -4.122", "H 1.074 1.248 -3.707", "H -0.734 -1.892 -4.825", "H -3.459 -3.352 -2.657", "H -4.135 -1.079 -3.412", "H -4.760 -1.398 0.294", "H -2.962 1.754 1.406", "H -3.902 2.044 -0.884", "H -2.128 -3.954 1.043", "H -1.857 -2.061 2.643", "H 1.573 -2.792 1.241", "H 2.191 -2.454 -2.473", "H 0.475 -4.232 -2.159", "H 1.248 0.190 3.161", "H 3.711 -1.722 1.716", "H 3.240 -0.695 2.765", "H 3.509 3.671 1.437", "H 2.750 2.530 0.693", "H 1.259 3.541 1.896", "H -0.282 3.749 1.900"], "saddle 1": ["O 2.289 -0.478 2.277", "Ge 1.200 -0.035 0.831", "O 1.708 1.801 1.175", "Ge 2.179 -0.457 -1.369", "Ge 1.761 1.579 -2.656", "Ge -0.641 2.020 -2.748", "Ge -1.727 0.121 -3.835", "Ge -1.358 -1.904 -2.520", "Ge 1.042 -2.343 -2.416", "Ge -2.335 -1.563 -0.309", "Ge -1.239 0.301 0.822", "Ge -1.594 2.319 -0.517", "F 0.682 -2.158 1.107", "O 0.624 -0.383 4.275", "O -0.575 -2.200 3.222", "O 0.276 2.209 3.492", "H 2.905 0.263 2.399", "H 1.416 2.393 0.465", "H 3.703 -0.715 -1.229", "H 2.311 1.428 -4.097", "H 2.507 2.777 -2.016", "H -0.887 3.305 -3.585", "H -1.167 -0.060 -5.269", "H -3.247 0.387 -3.982", "H -2.061 -3.104 -3.213", "H 1.336 -3.654 -1.649", "H 1.582 -2.539 -3.855", "H -2.276 -2.859 0.533", "H -3.840 -1.232 -0.496", "H -1.826 0.496 2.241", "H -0.960 3.553 0.173", "H -3.110 2.615 -0.649", "H -0.057 -2.262 2.319", "H 1.400 -0.442 3.630", "H 0.280 0.531 4.081", "H -0.399 -3.017 3.718", "H -0.071 -1.293 3.791", "H 0.790 2.144 2.643", "H -0.619 2.457 3.215"], "intermediate 1": ["O 2.301 -0.263 2.309", "Ge 1.131 -0.256 0.830", "O 0.911 -2.165 1.273", "Ge 2.201 -0.397 -1.362", "Ge 1.851 1.728 -2.507", "Ge -0.540 2.218 -2.621", "Ge -1.629 0.428 -3.877", "Ge -1.338 -1.695 -2.705", "Ge 1.051 -2.186 -2.567", "Ge -2.346 -1.533 -0.485", "Ge -1.276 0.259 0.789", "Ge -1.590 2.356 -0.419", "F 1.447 1.764 1.019", "O 0.806 0.208 4.253", "O -0.482 -1.938 3.573", "O 0.177 2.478 3.205", "H 2.584 -1.184 2.441", "H 0.410 -2.627 0.584", "H 3.711 -0.719 -1.206", "H 2.414 1.650 -3.949", "H 2.618 2.867 -1.793", "H -0.743 3.565 -3.370", "H -1.030 0.332 -5.304", "H -3.138 0.738 -4.049", "H -2.038 -2.829 -3.504", "H 1.284 -3.542 -1.855", "H 1.633 -2.327 -3.996", "H -2.213 -2.888 0.256", "H -3.864 -1.257 -0.634", "H -1.898 0.347 2.205", "H -1.040 3.560 0.382", "H -3.105 2.626 -0.628", "H 0.010 -2.121 2.719", "H 1.538 0.033 3.513", "H 0.391 1.086 3.932", "H -0.265 -2.676 4.163", "H 0.169 -0.573 4.083", "H 0.646 2.297 2.344", "H -0.748 2.633 2.959"], "saddle 2": ["O -0.216 1.181 3.788", "Ge -0.391 1.562 2.038", "O -2.148 1.222 1.677", "Ge 1.528 1.396 0.518", "Ge 3.102 -0.210 1.483", "Ge 2.882 -2.470 0.585", "Ge 2.554 -2.353 -1.833", "Ge 0.402 -1.283 -2.295", "Ge 0.793 1.070 -1.786", "Ge -1.348 -2.313 -0.925", "Ge -0.981 -1.922 1.506", "Ge 0.940 -3.487 1.668", "F -0.691 3.364 2.172", "O -1.314 4.280 -0.374", "O -3.039 0.869 -2.413", "O -3.109 2.436 -0.366", "H 0.633 0.744 3.970", "H -2.221 0.247 1.592", "H 2.075 2.838 0.698", "H 2.880 -0.187 3.017", "H 4.505 0.394 1.224", "H 4.222 -3.197 0.894", "H 3.710 -1.577 -2.516", "H 2.582 -3.788 -2.422", "H 0.109 -1.359 -3.821", "H 1.976 1.603 -2.634", "H -0.402 2.009 -2.061", "H -2.697 -1.695 -1.431", "H -1.434 -3.780 -1.461", "H -2.079 -2.985 1.980", "H 0.774 -4.909 1.047", "H 1.371 -3.763 3.141", "H -2.772 1.904 0.444", "H -0.582 4.008 -0.952", "H -0.985 4.123 0.536", "H -2.238 1.066 -2.927", "H -2.907 -0.048 -2.104", "H -3.062 1.822 -1.185", "H -2.421 3.191 -0.473"], "intermediate 2": ["O 0.606 2.465 3.335", "Ge 0.810 0.880 2.480", "O -0.921 0.375 2.494", "Ge 2.129 0.885 0.419", "Ge 0.587 1.570 -1.356", "Ge -0.320 -0.288 -2.658", "Ge 1.602 -1.688 -3.229", "Ge 2.331 -2.861 -1.214", "Ge 3.377 -1.212 0.250", "Ge 0.465 -3.975 -0.085", "Ge -1.259 -2.387 0.749", "Ge -1.982 -1.691 -1.526", "F 1.502 -0.165 3.776", "O -3.319 1.798 -0.781", "O -2.675 2.079 1.701", "O -1.170 4.110 2.049", "H -3.358 0.856 -1.036", "H -1.040 -0.502 2.017", "H 3.092 2.054 0.752", "H 1.432 2.480 -2.285", "H -0.481 2.480 -0.706", "H -0.880 0.360 -3.957", "H 2.760 -0.843 -3.822", "H 1.205 -2.715 -4.322", "H 3.465 -3.859 -1.589", "H 4.772 -0.796 -0.281", "H 3.587 -1.741 1.689", "H -0.011 -5.070 -1.093", "H 1.128 -4.801 1.062", "H -2.393 -3.499 0.919", "H -2.303 -2.793 -2.588", "H -3.309 -0.855 -1.513", "H -2.914 1.941 0.716", "H 1.454 2.925 3.454", "H -2.137 2.955 1.782", "H -2.012 1.352 1.986", "H -2.592 2.160 -1.315", "H -0.774 4.411 1.216", "H -0.453 3.608 2.513"], "saddle 3": ["O -1.304 -2.467 -1.610", "Ge -1.261 -1.954 0.173", "O -2.401 -0.565 0.275", "Ge 0.938 -1.906 1.253", "Ge 2.629 -1.305 -0.417", "Ge 3.301 1.042 -0.377", "Ge 3.588 1.659 1.968", "Ge 1.380 1.750 3.009", "Ge 0.625 -0.556 3.275", "Ge -0.179 3.088 1.674", "Ge -0.628 2.158 -0.586", "Ge 1.675 2.527 -1.448", "F -2.350 -3.232 0.781", "O -3.520 -2.854 -2.495", "O -4.673 -0.940 -1.188", "O -0.281 -0.437 -2.914", "H -2.405 -2.677 -2.085", "H -1.938 0.270 -0.013", "H 1.059 -3.409 1.609", "H 2.120 -1.781 -1.797", "H 3.834 -2.212 -0.058", "H 4.686 1.073 -1.087", "H 4.280 3.043 2.068", "H 4.508 0.653 2.707", "H 1.520 2.307 4.456", "H -0.869 -0.661 3.663", "H 1.432 -1.285 4.377", "H 0.409 4.535 1.733", "H -1.473 3.183 2.542", "H -1.232 3.509 -1.178", "H 2.290 3.954 -1.287", "H 1.796 2.242 -2.977", "H -3.544 -2.680 -3.451", "H 0.689 -0.486 -2.933", "H -4.072 -2.127 -2.043", "H -3.902 -0.744 -0.596", "H -5.388 -1.224 -0.598", "H -0.474 0.263 -2.250", "H -0.864 -1.753 -2.178"], "intermediate 3": ["O -1.241 -2.432 -1.616", "Ge -1.265 -1.933 0.212", "O -2.415 -0.560 0.251", "Ge 0.945 -1.900 1.280", "Ge 2.607 -1.309 -0.424", "Ge 3.292 1.034 -0.383", "Ge 3.603 1.642 1.961", "Ge 1.405 1.756 3.021", "Ge 0.630 -0.541 3.297", "Ge -0.158 3.102 1.699", "Ge -0.633 2.174 -0.555", "Ge 1.664 2.525 -1.441", "F -2.364 -3.231 0.745", "O -3.532 -2.962 -2.521", "O -4.700 -0.922 -1.235", "O -0.330 -0.408 -2.882", "H -2.181 -2.670 -2.023", "H -1.948 0.280 -0.021", "H 1.040 -3.406 1.628", "H 2.064 -1.779 -1.793", "H 3.807 -2.229 -0.084", "H 4.670 1.056 -1.104", "H 4.310 3.018 2.058", "H 4.516 0.624 2.690", "H 1.562 2.312 4.466", "H -0.867 -0.638 3.674", "H 1.427 -1.280 4.400", "H 0.441 4.544 1.746", "H -1.443 3.208 2.578", "H -1.235 3.526 -1.144", "H 2.288 3.949 -1.291", "H 1.768 2.233 -2.970", "H -3.590 -2.833 -3.481", "H 0.640 -0.439 -2.934", "H -4.075 -2.231 -2.112", "H -3.925 -0.743 -0.648", "H -5.422 -1.166 -0.636", "H -0.517 0.297 -2.221", "H -0.841 -1.673 -2.188"], "saddle 4": ["O 1.009 1.563 -1.542", "Ge 2.312 1.239 -0.291", "O 1.969 2.573 0.876", "Ge 2.544 -1.081 0.462", "Ge 1.299 -1.191 2.568", "Ge -0.938 -2.109 2.267", "Ge -0.678 -4.166 0.978", "Ge -0.197 -3.584 -1.341", "Ge 1.993 -2.504 -1.459", "Ge -1.922 -2.081 -2.202", "Ge -1.705 0.127 -1.118", "Ge -2.407 -0.495 1.167", "F 3.723 1.887 -1.191", "O -1.761 4.184 -0.517", "O -0.663 2.981 1.658", "O 0.386 3.974 -2.111", "H 0.801 2.553 -1.762", "H 2.482 2.482 1.697", "H 4.070 -1.098 0.727", "H 1.297 0.233 3.171", "H 2.154 -2.084 3.499", "H -1.460 -2.452 3.691", "H -1.977 -5.009 1.044", "H 0.450 -5.040 1.584", "H -0.068 -4.883 -2.186", "H 2.136 -1.625 -2.723", "H 3.132 -3.552 -1.506", "H -1.728 -2.009 -3.745", "H -3.283 -2.811 -2.006", "H -3.037 0.823 -1.609", "H -2.441 0.738 2.125", "H -3.846 -1.083 1.267", "H -1.409 3.763 0.311", "H 1.060 4.606 -1.814", "H -2.026 5.079 -0.257", "H -1.092 2.123 1.809", "H 0.260 2.771 1.387", "H -0.411 4.144 -1.535", "H -0.029 1.016 -1.373"], "the products' complex": ["O 1.960 2.272 -1.299", "Ge 2.384 1.449 0.239", "O 1.600 2.409 1.551", "Ge 2.540 -0.985 0.499", "Ge 1.859 -1.465 2.796", "Ge -0.535 -1.883 2.967", "Ge -1.124 -3.666 1.408", "Ge -0.857 -2.889 -0.890", "Ge 1.471 -2.268 -1.285", "Ge -2.392 -1.037 -1.281", "Ge -1.735 0.792 0.177", "Ge -1.788 0.163 2.528", "F 4.029 2.149 0.454", "O 0.465 1.030 -3.180", "O -0.001 4.206 -1.099", "O -1.556 2.876 -2.940", "H 1.456 1.708 -1.949", "H 0.779 1.996 1.865", "H 4.076 -1.148 0.368", "H 2.304 -0.286 3.691", "H 2.657 -2.714 3.239", "H -0.827 -2.344 4.420", "H -2.588 -4.115 1.638", "H -0.225 -4.900 1.669", "H -1.172 -4.051 -1.871", "H 1.661 -1.523 -2.625", "H 2.320 -3.561 -1.371", "H -2.356 -0.594 -2.763", "H -3.837 -1.495 -0.972", "H -2.590 2.061 -0.060", "H -1.201 1.314 3.384", "H -3.258 -0.024 2.974", "H -0.327 1.623 -3.134", "H -2.322 2.494 -2.484", "H 0.145 0.158 -2.905", "H -0.381 4.148 -0.209", "H 0.740 3.553 -1.095", "H -1.085 3.400 -2.244", "H -0.290 1.146 -0.209"]}, "run_times": ["search by a learned potential (OrbMol-v2) plus a model of solvation (39 atoms): 1,162 s on 32 vCPUs (AMD EPYC).", "convergence of saddles, with the descents to their ends, by B3LYP-D4 in C-PCM water, in PySCF, 8 runs (39 atoms): 2,835 to 16,498 s each on 32 vCPUs (AMD EPYC, Intel Xeon).", "relaxation of the lowest candidates by B3LYP-D4 in C-PCM water, in PySCF, 7 runs (28 to 39 atoms): 1,529 to 5,135 s each on 32 vCPUs (AMD EPYC).", "vibrations by B3LYP-D4 in C-PCM water, in PySCF, 40 runs (28 to 39 atoms): 1,866 to 4,208 s each on 32 vCPUs (AMD EPYC, Intel Xeon).", "def2-TZVPD single points in PySCF, in four functionals in SMD water, and in ωB97M-V also in C-PCM and a vacuum, 11 runs (39 atoms): 1,017 to 2,322 s each on 32 vCPUs (AMD EPYC, Intel Xeon).", "search by a learned potential (OrbMol-v2) plus a model of solvation, 3 runs (11 to 30 atoms): 238 to 766 s each on 16 vCPUs (AMD EPYC).", "relaxation of the lowest candidates by B3LYP-D4 in C-PCM water, in PySCF, 2 runs (2 to 11 atoms): 12 to 117 s each on 4 vCPUs (AMD EPYC).", "vibrations by B3LYP-D4 in C-PCM water, in PySCF, 2 runs (2 to 11 atoms): 7 to 113 s each on 4 vCPUs (AMD EPYC).", "search by a learned potential (OrbMol-v2) plus a model of solvation (2 atoms): 11 s on 4 vCPUs (AMD EPYC).", "def2-TZVPD single points in PySCF, in four functionals in SMD water, and in ωB97M-V also in C-PCM and a vacuum, 2 runs (28 to 30 atoms): 839 to 1,077 s each on 16 vCPUs (AMD EPYC).", "def2-TZVPD single points in PySCF, in four functionals in SMD water, and in ωB97M-V also in C-PCM and a vacuum, 2 runs (2 to 11 atoms): 11 to 71 s each on 4 vCPUs (AMD EPYC)."]}